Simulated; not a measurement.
{"formula": "HgBr2", "space_group": "Cmc2_1", "property": "spin–orbit splittings at the band edges", "method": {"name": "r²SCAN with spin–orbit coupling", "program": "dft", "known_error": "In our tests on 11 semiconductors with no atom heavier than tellurium, r²SCAN's split-off energies were typically 5% under the measured ones (in Carrier and Wei, arXiv:cond-mat/0403409), while its gaps are usually too narrow, and its spin splittings have had only one test against measurement (Sakano et al., arXiv:1205.3005)."}, "notes": ["The bands, and so the gap, were made self-consistent with spin–orbit coupling, with no atom moved.", "Coordinates of k are in the reciprocal axes of the conventional cell.", "The remaining notes are on the crystal's structure and ground state.", "In a crystal of molecules, the gap in r²SCAN+rVV10 was typically 35 to 45% narrower than by G₀W₀ in our tests."], "structure": {"cell": {"a": 4.403, "b": 6.862, "c": 12.515}, "sites": [["Hg", "4a", 0, 0.1616, 0], ["Br", "4a", 0, 0.1119, 0.3683], ["Br", "4a", 0, 0.4355, 0.1316]], "relaxed_in": "r²SCAN+rVV10", "starting_structure": "a measured one from the Crystallography Open Database"}, "values": {"r²SCAN_gap_without_the_coupling_eV": 2.61, "r²SCAN_gap_with_the_coupling_eV": 2.56, "valence_top_at": "near k = (0, 0, 0.33)", "conduction_bottom_at": "Γ", "valence_spin_splitting_meV": 0, "conduction_spin_splitting_meV": 0, "conduction_spin_splitting_coefficient_α_eV_Å": "under 0.05"}, "measured": ["Measured: band gap 3.3 eV.", "Measured: band gap 3.6 eV.", "Measured: band gap 3.6 eV (diffuse reflectance)."], "ground_state": {"method": "r²SCAN+rVV10", "program": "dft", "energy_above_hull_meV_per_atom": 0, "magnetic_order": "none"}, "notes_on_the_results": {"notes": ["Without the coupling, neither edge is a threefold level that lies clear of the other bands, so no split-off energy is given.", "Spins at the valence edge: the band's two branches lie within 1 meV of each other. The edge lies 0.084 Å⁻¹ from the zone-boundary point k = (0, 0, 0.5), where time reversal makes them meet, and 9.6 meV higher than the band there. That is more than the splitting, so the edge has been moved by something else, and no linear coefficient describes it.", "Spins at the conduction edge: the band's two branches lie within 1 meV of each other. Near Γ they have no splitting that is linear in k, or one with a coefficient under 0.05 eV Å. The fit gives about 0.012, which is too small to be resolved here."]}, "run_times": {"this_property": ["r²SCAN single point, 2 runs (6 atoms): 9 s (50 k-points) and 13 s (243 k-points) on 4 vCPUs (AMD EPYC).", "r²SCAN single point with band energies, 3 runs (6 atoms, 50 k-points): from 11 s (bands at 16 k-points) to 18 s (bands at 79 k-points) on 4 vCPUs (AMD EPYC), summing to 42 s.", "r²SCAN+SOC single point with band energies (6 atoms, 50 k-points, with a search for the band edges over many further k-points): 17 s on 16 vCPUs (AMD EPYC).", "Together these used 8.8 vCPU-minutes."]}}